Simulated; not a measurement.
{"reaction": "[SnF₂(H₂O)₄]²⁺ + F⁻ ⇌ [SnF₃(H₂O)₃]⁺ + H₂O", "what": "Binding of F⁻, to give Sn(IV) with 3 × fluoride, at a net charge of +1", "ligand": {"name": "fluoride", "as_a_neutral_molecule": "HF", "SMILES_without_its_movable_protons,_and_with_its_donors_numbered": "[F-:1]"}, "about": "An equilibrium in water at 25 °C and infinite dilution, of the sort that decides what wet etches, cleans and polishes dissolve and keep in solution. A complex here has one central atom, and is given in its lowest form found, with whatever number of bound waters that has. Ions and ligands are crossed to fill series, so many of these species would really precipitate, polymerise or react further, or form too slowly to be seen, and none of that is considered.", "series": ["Binding of F⁻, to give M(IV) with 3 × fluoride, at a net charge of +1", "Binding of L, with a charge of −1, to give Sn(IV) with 3 × L, at a net charge of +1", "Binding of F⁻, to give Sn(IV) with n × fluoride, at a net charge of +4 − n"], "method": {"solvent": "There are two models of the water, both inside a continuum. The fuller one gives each solute 12 explicit outer waters, beyond any that are bound to its centre. The other has no outer waters. The continuum has no hydrogen bonds, and hydrates small or highly charged ions too weakly, so without outer waters a reaction that neutralises charge is often too favourable by many powers of ten.", "structures": "The learned potential OrbMol-v2, with a cheap continuum and corrections from DFT, searched the number of bound waters, the donors, the protons' places, the shape and the conformation. The lowest forms were then relaxed in B3LYP-D4 by PySCF, in C-PCM water with SMD's radii, with def2-SVP on H to F, def2-TZVP on heavier atoms (less the main groups' f functions), and diffuse functions on N, chalcogens and halogens. They were ranked by their free energy in ωB97M-V, the main method, less 8 kJ/mol for each bound water, which is our estimate of its gain from outer waters. The lowest was given outer waters, as were any close second and any likely form with one or two more bound waters, which may last only among outer ones. The lowest of those was then taken, by that method and the potential's vibrations, or by DFT's own where those were in doubt. It's used in every method. The model with no outer waters uses the form from which that cluster was begun, which needn't be its own lowest. Except under its clusters, a species is described below as it is with no outer waters.", "outer_waters": "The learned potential searched about 250 arrangements of the outer waters on that form, and B3LYP-D4 relaxed the whole of the likeliest cluster in which the solute keeps its protons and ligands. Its vibrations are from one-sided differences of DFT's forces, less the potential's estimate of their anharmonic error. A solute X has the chemical potential of X(H₂O)₁₂, less that of (H₂O)₁₂ at a twelfth of the liquid's concentration. One minimum so stands for the liquid's many arrangements. Bound waters may come off as it relaxes, which leaves more than 12 outer ones, and those further ones are subtracted at water's own chemical potential. The solute's conformation isn't searched again among the waters, so it may keep an inner hydrogen bond that they would really open. A free ligand, or an ion with only water's ligands, usually has the mean of two or three independent searches. Any CCSD(T) value with outer waters is ωB97M-V's, plus what CCSD(T) changes in the reaction without them, in which each proton is for this counted as H₃O⁺ less H₂O. There is none if a species has another form among the waters.", "free_energies": "All methods share the terms for nuclear motion: a rigid rotor with B3LYP-D4's unscaled harmonic vibrations, from differences of its forces, with Grimme's free-rotor entropy for modes under about 100 cm⁻¹. Small imaginary wavenumbers, which waters' nearly free turns often give, count as real. The terms include the spin's multiplicity and the symmetry number, which for a complex and its clusters is that of its donors on the nearest ideal polyhedron, halved if it's chiral and its ligand isn't. A linear complex has the whole molecule's, if that is larger. Other forms, conformers and orbital degeneracy aren't counted. Solutes are at 1 mol/L, and water is the pure liquid.", "energies": "Final energies are single points by PySCF, in the def2-TZVPD basis with density fitting, in SMD's continuum of water at 25 °C, with SMD18's radii for Br and I and at least 2 Å for each metal. Elements past Kr have def2's scalar-relativistic core potentials, and there is no other relativity, no spin–orbit coupling and no counterpoise correction. The second continuum is C-PCM, with 1.2 times the van der Waals radii (1.32 Å for H, and at least 2.4 Å for metals) and no surface tensions. The values in a vacuum are on the same structures. There most ions with two or more negative charges don't bind their last electrons, which only the basis holds in. CCSD(T) is a composite estimate of its basis limit in a vacuum, with ωB97M-V's solvation energy added: Hartree–Fock in quadruple zeta, MP2's correlation extrapolated from triple and quadruple zeta (both by PySCF), and Psi4's DLPNO-CCSD(T) less its local MP2 in triple zeta, with its normal cut-offs, but for a tight one on pairs and looser ones on triples. The bases are jun-cc-pV(n+d)Z for H, B to F and Al to Cl, cc-pwCVnZ for the d block, and aug-cc-pwCVnZ less its highest diffuse shell for the heavier p block, with core potentials from Cu on. The d block's outer cores and the heavier p block's d shells are correlated, and other cores are frozen. On 14 small reactions of ours, the local approximation was 0.014 eV (0.6% of their mean size) from canonical CCSD(T) on average, and at most 0.04 eV (3%), and bound every complex a little too weakly.", "water": "With outer waters, a water molecule's chemical potential is the step from (H₂O)₁₂ to (H₂O)₁₃, by the means of about 16 searches of each. Without them, it's that of one molecule in the continuum, at 55.34 mol/L.", "properties": "Charges, spins and Wiberg's bond orders are of ωB97M-V's orbitals in SMD, in intrinsic atomic orbitals that are built on the free atoms' Hartree–Fock orbitals. The frontier levels are that calculation's too, where the lowest empty one is often a diffuse state, and the dipole is about the centre of mass.", "tests": "Of 464 species that were searched again with twice the starts, 13 came out over 14 kJ/mol lower with outer waters, which is 2.5 powers of ten in a constant, and 13 as much higher. The largest fall was 25 kJ/mol. Of 925 searches of outer waters on ions that had several, 1 ended over 25 kJ/mol above their middle one, or the lower of two. Such a stray is left out, but wouldn't be noticed in a complex with a ligand, which nearly always has only one. In 189 reactions with no outer waters, ωB97M-V/def2-QZVPPD was 2.9 kJ/mol from the main method on average (4.2% of their free energies' mean size). In 189 reactions with no outer waters, ωB97M-V by Psi4 was 0.9 kJ/mol from the main method on average (1.3% of their free energies' mean size).", "runs": "The runs below include those on rival forms, whose warnings needn't apply to the forms that are used."}, "results": [{"model": "with 12 outer waters", "equation": "[SnF₂(H₂O)₄]²⁺ + F⁻ ⇌ [SnF₃(H₂O)₃]⁺ + H₂O", "known_error": "Against 553 binding constants that were measured, or follow from measured constants, ωB97M-V's values with 12 outer waters were 2.5 powers of ten off on average (50% of their mean size), with a mean error of +1.8. The other methods' average misses were: PBE0-D3(BJ) 3.3, r²SCAN-D4 2.9, CCSD(T) 2.5 (on 131). Between like-charged cases that differ only in the ion or the ligand, the 2741 changes were off by 67% of their measured mean size, and 92% of the 1754 of a power of ten or more had the right sign. Within one oxidation state, the 2708 changes were off by 67% of their measured mean size, and 92% of the 1736 of a power of ten or more had the right sign. The check of ωB97M-V, whose marks were 2 powers of ten, 50% and 85%, was missed. For the 270 with a ligand that we class, like this one, as binding by one donor, the mean error was +0.3, with a standard deviation of 1.9. For the 137 with this case's charges, the mean error was +1.3, with a standard deviation of 2.0. For the 4 with this ion, the mean error was −1.0. For the 44 with this ligand, the mean error was +0.1, with a standard deviation of 1.5.", "scatter": "Independent searches of one solute's outer waters scatter by about 6 kJ/mol, which here is a standard deviation of about 1.5 in the value.", "log₁₀ K of binding": {"ωB97M-V": 4.6, "PBE0-D3(BJ)": 3.8, "r²SCAN-D4": 3.5, "CCSD(T)": 6.7}, "agreement": "The 4 methods agree in sign, and span 3.2, or 70% of ωB97M-V's value. They share the structures and the model of the water, whose errors aren't in that spread."}, {"model": "with no outer waters", "equation": "[SnF₂(H₂O)₄]²⁺ + F⁻ ⇌ [SnF₃(H₂O)₃]⁺ + H₂O", "known_error": "Against 553 binding constants that were measured, or follow from measured constants, ωB97M-V's values with no outer waters were 9.3 powers of ten off on average (185% of their mean size), with a mean error of +9.3. The other methods' average misses were: PBE0-D3(BJ) 10.0, r²SCAN-D4 10.1, LC-ωPBE-D3(BJ) 10.4, CCSD(T) 9.1 (on 188). Between like-charged cases that differ only in the ion or the ligand, the 2741 changes were off by 121% of their measured mean size, and 93% of the 1754 of a power of ten or more had the right sign. Within one oxidation state, the 2708 changes were off by 120% of their measured mean size, and 93% of the 1736 of a power of ten or more had the right sign. The check of ωB97M-V, whose marks were 2 powers of ten, 50% and 85%, was missed. For the 270 with a ligand that we class, like this one, as binding by one donor, the mean error was +6.9, with a standard deviation of 5.1. For the 137 with this case's charges, the mean error was +7.7, with a standard deviation of 4.2. For the 4 with this ion, the mean error was +12.3. For the 44 with this ligand, the mean error was +14.4, with a standard deviation of 3.7.", "log₁₀ K of binding": {"ωB97M-V": 27.8, "PBE0-D3(BJ)": 27.9, "r²SCAN-D4": 29.0, "LC-ωPBE-D3(BJ)": 27.1, "CCSD(T)": 29.9}, "agreement": "The 5 methods agree in sign, and span 2.8, or 10% of ωB97M-V's value. They share the structures and the model of the water, whose errors aren't in that spread.", "in_another_continuum": {"ωB97M-V in C-PCM": 33.3}}], "free_energy's_parts_kJ_per_mol": {"ωB97M-V energy in a vacuum": -1062.5, "ωB97M-V SMD solvation": 914.6, "B3LYP-D4 nuclear motion, with spin and symmetry": -11.1, "total with no outer waters": -159.0, "ωB97M-V change to the model with outer waters": 132.6, "total with 12 outer waters": -26.4}, "species": [{"species": "[SnF₂(H₂O)₄]²⁺", "spin": "singlet", "coordination_number": 6, "shape": "octahedral", "opposite_each_other": ["F and F", "H₂O and H₂O", "H₂O and H₂O"], "bonds_to_the_centre": [{"donor": "F", "B3LYP-D4_lengths_Å": [1.941, 1.942], "ωB97M-V_bond_orders": [0.56, 0.56]}, {"donor": "H₂O", "B3LYP-D4_lengths_Å": [2.128, 2.13, 2.131, 2.133], "ωB97M-V_bond_orders": [0.4, 0.4, 0.4, 0.39]}], "ωB97M-V_charges_e": {"Sn": 2.18, "F, on average": -0.62, "H₂O, on average": 0.26}, "most_positive_proton": {"on": "O", "ωB97M-V_charge_e": 0.469, "B3LYP-D4_bond_length_Å": 0.978}, "ωB97M-V_levels_eV": {"highest filled": -13.548, "lowest empty": -0.611}, "ωB97M-V_dipole_D": 3.11, "ωB97M-V_SMD_solvation_energy_kJ_per_mol": -999.4, "CCSD_T1_diagnostic": 0.013, "B3LYP-D4_zero_point_energy_kJ_per_mol": 277.0, "symmetry_number": 8, "searched": {"relaxations by the learned potential": 264, "constitutions ranked by DFT": 12, "forms that DFT began to relax": 6}, "other_forms": [{"form": "[SnF₂(H₂O)₅]²⁺", "spin": "singlet", "shape": "pentagonal bipyramidal", "donors": {"F": 2, "H₂O": 5}, "free_energy_above_it_with_no_outer_waters_kJ_per_mol": {"ωB97M-V": 10.5, "PBE0-D3(BJ)": 15.3, "r²SCAN-D4": 6.6, "LC-ωPBE-D3(BJ)": 19.2}}], "forms_compared_with_outer_waters": {"about": "Each is from its own search, and as DFT left it. Their free energies are by ωB97M-V and the learned potential's vibrations, and are unsure by about 10 kJ/mol. ", "forms": [{"form": "[SnF₂(H₂O)₄]²⁺", "spin": "singlet", "shape": "octahedral", "donors": {"F": 2, "H₂O": 4}, "free_energy_kJ_per_mol": 0}, {"form": "[SnF₂(H₂O)₅]²⁺", "spin": "singlet", "shape": "pentagonal bipyramidal", "donors": {"F": 2, "H₂O": 5}, "free_energy_kJ_per_mol": 53}]}, "its_clusters_with_outer_waters": [{"hydrogen_bonds_given_to_the_outer_waters": 8, "hydrogen_bonds_taken_from_them": 2, "ωB97M-V_charge_on_them_e": 0.92, "B3LYP-D4_bonds_to_the_centre_Å": {"F": [1.996, 2.001], "H₂O": [2.081, 2.082, 2.085, 2.098]}, "ωB97M-V_chemical_potential_less_that_with_no_outer_waters_kJ_per_mol": -123.2}]}, {"species": "F⁻", "spin": "singlet", "ωB97M-V_most_negative_donor's_charge_e": -1.0, "ωB97M-V_levels_eV": {"highest filled": -10.196, "lowest empty": 3.901}, "ωB97M-V_dipole_D": 0.0, "ωB97M-V_SMD_solvation_energy_kJ_per_mol": -358.7, "CCSD_T1_diagnostic": 0.0207, "B3LYP-D4_zero_point_energy_kJ_per_mol": 0.0, "symmetry_number": 1, "its_clusters_with_outer_waters": [{"hydrogen_bonds_given_to_the_outer_waters": 0, "hydrogen_bonds_taken_from_them": 5, "ωB97M-V_charge_on_them_e": -0.36, "ωB97M-V_chemical_potential_less_that_with_no_outer_waters_kJ_per_mol": -73.5}, {"hydrogen_bonds_given_to_the_outer_waters": 0, "hydrogen_bonds_taken_from_them": 4, "ωB97M-V_charge_on_them_e": -0.35, "ωB97M-V_chemical_potential_less_that_with_no_outer_waters_kJ_per_mol": -68.4}, {"hydrogen_bonds_given_to_the_outer_waters": 0, "hydrogen_bonds_taken_from_them": 4, "ωB97M-V_charge_on_them_e": -0.33, "ωB97M-V_chemical_potential_less_that_with_no_outer_waters_kJ_per_mol": -70.5}]}, {"species": "[SnF₃(H₂O)₃]⁺", "spin": "singlet", "coordination_number": 6, "shape": "octahedral", "opposite_each_other": ["F and F", "F and H₂O", "H₂O and H₂O"], "bonds_to_the_centre": [{"donor": "F", "B3LYP-D4_lengths_Å": [1.956, 1.957, 1.958], "ωB97M-V_bond_orders": [0.53, 0.53, 0.54]}, {"donor": "H₂O", "B3LYP-D4_lengths_Å": [2.148, 2.148, 2.156], "ωB97M-V_bond_orders": [0.37, 0.38, 0.36]}], "ωB97M-V_charges_e": {"Sn": 2.18, "F, on average": -0.64, "H₂O, on average": 0.25}, "most_positive_proton": {"on": "O", "ωB97M-V_charge_e": 0.465, "B3LYP-D4_bond_length_Å": 0.977}, "ωB97M-V_levels_eV": {"highest filled": -13.365, "lowest empty": -0.303}, "ωB97M-V_dipole_D": 11.46, "ωB97M-V_SMD_solvation_energy_kJ_per_mol": -412.6, "CCSD_T1_diagnostic": 0.0138, "B3LYP-D4_zero_point_energy_kJ_per_mol": 212.7, "symmetry_number": 2, "searched": {"relaxations by the learned potential": 352, "constitutions ranked by DFT": 12, "forms that DFT began to relax": 9}, "other_forms": [{"form": "[SnF₃(H₂O)₄]⁺", "spin": "singlet", "shape": "pentagonal bipyramidal", "donors": {"F": 3, "H₂O": 4}, "free_energy_above_it_with_no_outer_waters_kJ_per_mol": {"ωB97M-V": 22.5, "PBE0-D3(BJ)": 28.4, "r²SCAN-D4": 19.1, "LC-ωPBE-D3(BJ)": 31.6}}], "B3LYP-D4_harmonic_wavenumbers_cm⁻¹": "98 103 116 121 130 147 165 178 180 181 191 204 366 387 406 471 479 521 545 571 596 757 776 783 1591 1593 1596 3681 3682 3687 3751 3752 3756", "B3LYP-D4_atoms_Å": "Sn 0.000 0.000 0.000; F 1.911 -0.324 0.274; F -0.199 1.122 1.591; F -0.118 -1.144 -1.582; O -0.563 -1.683 1.210; O -2.055 0.501 -0.421; O 0.437 1.696 -1.243; H -0.911 -2.475 0.758; H -2.560 -0.114 -0.986; H -0.261 2.375 -1.317; H -1.136 -1.518 1.983; H -2.627 0.740 0.333; H 1.276 2.167 -1.077", "its_clusters_with_outer_waters": [{"hydrogen_bonds_given_to_the_outer_waters": 6, "hydrogen_bonds_taken_from_them": 3, "ωB97M-V_charge_on_them_e": 0.61, "B3LYP-D4_bonds_to_the_centre_Å": {"F": [1.976, 1.995, 2.01], "H₂O": [2.091, 2.101, 2.11]}, "ωB97M-V_chemical_potential_less_that_with_no_outer_waters_kJ_per_mol": -70.5}], "the_first_cluster's_B3LYP-D4_atoms_Å": "Sn 0.000 0.000 0.000; F 1.959 0.025 -0.256; F 0.167 0.964 1.738; F -0.179 -0.953 -1.761; O 0.122 -1.820 1.041; O -2.105 -0.095 0.106; O -0.216 1.857 -0.936; H -0.166 -2.651 0.513; H -2.503 -1.011 0.285; H -0.741 2.544 -0.386; H -0.481 -1.842 1.865; H -2.576 0.581 0.693; H -0.637 1.856 -1.871; O -2.490 -0.578 -3.216; H -3.272 -0.596 -2.643; H -1.754 -0.865 -2.640; O -1.291 1.882 -3.282; H -1.840 1.059 -3.334; H -1.917 2.619 -3.364; O -0.209 -6.269 0.999; H -0.998 -6.808 1.170; H 0.201 -6.157 1.871; O -1.742 0.689 3.648; H -0.913 0.898 3.173; H -1.532 0.630 4.614; O 0.139 -3.519 -2.695; H 0.104 -2.559 -2.510; H -0.481 -3.656 -3.427; O -3.217 1.686 1.658; H -2.868 1.406 2.542; H -4.183 1.726 1.732; O -1.271 -2.552 5.670; H -1.454 -2.477 4.705; H -2.035 -3.022 6.037; O -1.177 0.151 6.255; H -1.244 -0.831 6.151; H -1.867 0.388 6.893; O -1.605 -1.926 2.981; H -1.766 -0.971 3.205; H -2.344 -2.191 2.396; O -0.823 -3.882 -0.176; H -0.518 -3.909 -1.117; H -0.600 -4.752 0.238; O -3.027 -2.483 0.599; H -3.879 -2.742 0.216; H -2.349 -3.106 0.234; O -1.628 3.546 0.408; H -2.248 2.980 0.928; H -1.111 4.037 1.065"}], "run_times": ["a search by a learned potential (OrbMol-v2, with a cheap continuum), with single points by B3LYP-D4 in C-PCM water in PySCF, 3 runs (3 to 18 atoms): 18 to 139 s each on 8 vCPUs (AMD EPYC, Intel Xeon).", "relaxation of the likeliest forms by B3LYP-D4 in C-PCM water, in PySCF, 3 runs (13 to 18 atoms): 311 to 420 s each on 8 vCPUs (AMD EPYC, Intel Xeon).", "a search by a learned potential (OrbMol-v2, with a cheap continuum), with single points and forces by B3LYP-D4 in C-PCM water in PySCF, 2 runs (16 to 18 atoms): 141 to 149 s each on 8 vCPUs (Intel Xeon).", "relaxation of the likeliest forms by B3LYP-D4 in C-PCM water, in PySCF (3 atoms): 17 s on 4 vCPUs (AMD EPYC).", "vibrations by B3LYP-D4 in C-PCM water, in PySCF (3 atoms): 5 s on 4 vCPUs (AMD EPYC).", "def2-TZVPD single points in PySCF, in four functionals in SMD water, and in ωB97M-V also in C-PCM and a vacuum, 11 runs (1 to 18 atoms): 8 to 374 s each on 4 vCPUs (AMD EPYC, Intel Xeon).", "vibrations by B3LYP-D4 in C-PCM water, in PySCF, 5 runs (13 to 18 atoms): 86 to 270 s each on 16 vCPUs (AMD EPYC, Intel Xeon).", "a search of outer waters by a learned potential (OrbMol-v2, with a cheap continuum), 6 runs (37 to 54 atoms): 409 to 1,107 s each on 32 vCPUs (AMD EPYC, Intel Xeon).", "relaxation with outer waters by B3LYP-D4 in C-PCM water, in PySCF, 6 runs (37 to 54 atoms): 219 to 713 s each on 16 vCPUs (AMD EPYC).", "def2-TZVPD single points in PySCF, in three functionals in SMD water, 3 runs (49 to 54 atoms): 922 to 1,189 s each on 16 vCPUs (AMD EPYC).", "vibrations with outer waters by B3LYP-D4 in C-PCM water, in PySCF, 7 runs (37 to 51 atoms): 590 to 1,840 s each on 32 vCPUs (AMD EPYC, Intel Xeon).", "single point by B3LYP-D4 in C-PCM water, in PySCF (1 atoms): 10 s on 4 vCPUs (AMD EPYC).", "def2-TZVPD single points in PySCF, in three functionals in SMD water, 3 runs (37 atoms): 510 to 528 s each on 8 vCPUs (AMD EPYC)."]}